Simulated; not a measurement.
{"formula": "ZrO2", "space_group": "P4_2/mnm", "property": "refractive index and optical absorption", "method": {"name": "r²SCAN by independent particles, moved to HSE06's gap, without excitons, local fields, phonons or spin–orbit coupling", "program": "dft", "known_error": "In our tests on 54 crystals with direct gaps over 1.2 eV, it missed the refractive index measured below the gap by 3% on average, while Abbe numbers were about a quarter too high, and absorption near the edge was often only half the measured."}, "notes": ["The remaining notes are on the crystal's structure and ground state.", "The gap in r²SCAN is typically 20 to 30% too narrow, by our tests."], "values": {"refractive_index_at_long_wavelengths": 2.06, "electronic_permittivity": 4.25, "refractive_index_at_589_nm": 2.11, "refractive_index_at_589_nm_by_polarisation": {"across c": 2.07, "along c": 2.18}, "birefringence_at_long_wavelengths": 0.112, "birefringence_at_589_nm": 0.117, "abbe_number": 36, "onset_of_direct_absorption_at_1_per_μm_eV": 5.93, "onset_above_band_gap_eV": 0.72, "onset_of_direct_absorption_at_10_per_μm_eV": 6.09, "direct_absorption_at_589_nm_per_μm": 0, "efficiency_of_an_ideal_solar_cell_0.5_μm_thick_by_direct_absorption_percent": 0.0}, "measured": ["Measured on ZrO2 (tetragonal, P42/nmc): electronic permittivity 4.9 (orientation average).", "Measured on ZrO2 (phase not stated): electronic permittivity 4.8 (from refractive index squared).", "Measured on ZrO2 (cubic, Fm-3m): refractive index 2.1503 (at 643.847 nm, 298 K, yttria-stabilised cubic zirconia).", "Measured on ZrO2 (phase not stated): refractive index 2.19 (average index).", "Measured on ZrO2 (phase not stated): refractive index 2.2 (average index).", "Measured on ZrO2 (phase not stated): refractive index 2.13.", "Measured on ZrO2 (phase not stated): refractive index 2.19.", "Measured on ZrO2 (phase not stated): refractive index 2.05 (at 525 nm, approximate, for 500-550 nm).", "Measured on ZrO2 (phase not stated): size of the birefringence 0.07.", "Measured on ZrO2 (baddeleyite, P21/c): size of the birefringence 0.07 (single crystal, at 589 nm)."], "structure": {"cell": {"a": 4.868, "c": 3.257}, "sites": [["Zr", "2a", 0, 0, 0], ["O", "4f", 0.3057, 0.3057, 0]], "relaxed_in": "r²SCAN", "starting_structure": "a calculated one from the Open Quantum Materials Database"}, "ground_state": {"method": "r²SCAN", "program": "dft", "energy_above_hull_meV_per_atom": 62, "magnetic_order": "none"}, "notes_on_the_results": {"notes": ["Every transition is moved up by 1.10 eV, which makes the least direct gap 5.23 eV, as in HSE06. That is also its band gap, to within 0.02 eV.", "The transition across r²SCAN's least direct gap, at Γ, is forbidden or nearly so: its Kane energy 2|p|²/m is under 0.01 eV. The first transition at that point whose mean Kane energy is 1 eV or more lies 0.77 eV higher.", "Direct absorption that is under 1 per μm, but can still matter in a thick piece, begins at the least direct gap of 5.23 eV.", "Some polarisation reaches 1 per μm at 5.90 eV, and at 5.99 eV all of them do, a spread of 0.09 eV. By axis, it is first reached at 5.90 eV across c and 5.99 eV along c.", "Up to 12 eV, the mean ε₂, smoothed by 0.1 eV, has peaks of 7.4 at 7.3 eV, 5.8 at 10.3 eV and 6.6 at 11.1 eV.", "The onsets share the error of HSE06's gap. In our tests on crystals other than halides to which it gave 4 to 6 eV, HSE06 missed 14 measured band gaps by 0.4 eV on average, nearly always too narrow, and 28 edges of absorption by as much, either way.", "The remaining notes are on the crystal's structure and ground state.", "The crystal lies 62 meV per atom above another structure of this formula, a measured one (COD 2300296) in space group P2_1/c."]}, "run_times": {"this_property": ["HSE06 single point with band energies (6 atoms, 64 k-points, bands at 1 k-point): 6 s on 16 vCPUs (AMD EPYC).", "r²SCAN single point with independent-particle optics (6 atoms, 192 k-points, 96-point k-mesh for the optics, 52 bands, k·p interpolation between the k-points): 21 s on 4 vCPUs (Intel Xeon).", "r²SCAN single point with independent-particle optics (6 atoms, 192 k-points, 1 k-point for the optics, 21 empty bands): 4 s on 4 vCPUs (Intel Xeon).", "Together these used 3.3 vCPU-minutes."]}}